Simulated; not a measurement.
{"material": "monolayer GaSe on ZrC(100)", "family": "contacts to monolayer semiconductors", "design": {"channel": "GaSe", "contact": "ZrC", "face": null}, "system": "monolayer GaSe on ZrC(100)", "channel": "GaSe", "contact": "ZrC", "contact_structure": "rock salt", "contact_face": "(100)", "method": "One unstrained sheet on a slab of the contact, relaxed in r²SCAN+rVV10 by our DFT code, with 0.1 eV of Gaussian smearing, from a structure that the learned potential PET-MAD had chosen and relaxed. The free sheet's HSE06 band edges, with spin–orbit shifts from r²SCAN in VASP, are placed by the electrostatic potential at the sheet's innermost atoms. The values are the cells' weighted mean.", "check_against_measurements": {"summary": "Against published spectra of 18 monolayers on clean conductors (such as those of Bruix et al.), hole barriers were 0.20 eV off (root mean square, and 0.64 at worst), and the change from one channel to another 0.13 eV off, while three monolayer transistors' electron barriers (Xing et al. and Liu et al.) were 0.16 to 0.63 eV under the calculated ones. The change from one contact to another is much less sure: in those spectra it was 0.23 eV off, no better than predicting no change (0.20), and in devices, mostly of thicker flakes that were calculated as one sheet, it was 0.34 eV off against 0.42, a gain that rests on one laboratory's series, with only 5 of 14 large calculated changes measured at half their size or more. One more measured contact gave no result, as its relaxation didn't settle. A later comparison, with one spectrum each of MoSSe, WSSe, PtTe₂, phosphorene, arsenene and PbI₂ (such as that of Sakano et al.), was worse: their hole barriers were 0.38 eV off (0.73 for phosphorene), and a change of channel 0.41 eV, against 0.73 for predicting none. Beyond those, only the dichalcogenides of Mo and W, PtSe₂, InSe and GaSe were compared. The other properties, the metallic compounds and most of the other contacts weren't.", "properties": {"electron barrier": {"bar": "missed, with an error of 0.23 eV in a change of contact in spectra, against 0.20 for predicting no change, though it met the bar in devices and, over all the spectra, for a change of channel", "least_change_taken_as_resolved": "0.45 eV"}, "hole barrier": {"bar": "missed, with an error of 0.23 eV in a change of contact in spectra, against 0.20 for predicting no change, though it met the bar in devices and, over all the spectra, for a change of channel", "least_change_taken_as_resolved": "0.45 eV"}}, "failed": {"a barrier's change between two contacts, against spectra": "an error in a change of 0.23 eV, against a bar of 0.40 and 0.20 for predicting no change, though it beat that against devices"}}, "limits": "This is an ideal, clean and static contact to an undoped sheet, unlike a metal that is evaporated straight onto one. The free sheet's edges are moved rigidly, which leaves out the contact's screening of the gap and the mixing of their states. Barriers read from transistors can be far lower. Only pure Fe, Co and Ni have spin, and no charge density wave is looked for, though a contact's free top layer can relax into one. The sheet can shift one thin slab's work function by up to about 0.3 eV.", "caution": "Some of these results are doubtful; see the notes after them.", "definitions": "The electron barrier is the sheet's conduction edge less the Fermi level, and the hole barrier the Fermi level less its valence edge. The spacing is between the two facing planes of atoms. The work of separation parts the two without letting either relax.", "free_sheet": {"structure": "GaSe type", "lattice_A": [3.75, 3.75], "ionisation_energy_eV": 6.312, "electron_affinity_eV": 3.324}, "values": {"electron_barrier_eV": 0.49, "hole_barrier_eV": 2.498, "work_function_of_slab_underside_eV": 3.991, "vacuum_level_change_on_adding_sheet_eV": -0.149, "rigid_work_of_separation_J_per_m2": 0.515, "spacing_between_outer_planes_A": 3.061}, "cells": [{"contact_thickness": "4 planes", "contact_strains": [-0.0133, -0.0234], "area_A2": 85.26, "weight": 0.5, "values": {"electron_barrier_eV": 0.424, "hole_barrier_eV": 2.564, "work_function_of_slab_underside_eV": 3.932, "vacuum_level_change_on_adding_sheet_eV": -0.158, "rigid_work_of_separation_J_per_m2": 0.515, "spacing_between_outer_planes_A": 3.059}, "largest_force_eV_per_A": 0.004, "structure_from_learned_potential": {"cell_A": [[-0.0, 6.496, 0.0], [-13.126, -3.248, 0.0], [0.0, 0.0, 28.982]], "symbols": ["Ga", "Ga", "Se", "Se", "Ga", "Ga", "Se", "Se", "Ga", "Ga", "Se", "Se", "Ga", "Ga", "Se", "Se", "Ga", "Ga", "Se", "Se", "Ga", "Ga", "Se", "Se", "Ga", "Ga", "Se", "Se", "Zr", "Zr", "Zr", "Zr", "Zr", "Zr", "Zr", "Zr", "C", "C", "C", "C", "C", "C", "C", "C", "Zr", "Zr", "Zr", "Zr", "Zr", "Zr", "Zr", "Zr", "C", "C", "C", "C", "C", "C", "C", "C", "Zr", "Zr", "Zr", "Zr", "Zr", "Zr", "Zr", "Zr", "C", "C", "C", "C", "C", "C", "C", "C", "Zr", "Zr", "Zr", "Zr", "Zr", "Zr", "Zr", "Zr", "C", "C", "C", "C", "C", "C", "C", "C"], "positions_A": [[-24.15, 4.339, 20.802], [-24.144, 4.352, 18.355], [-24.128, 6.512, 21.955], [-24.095, 6.502, 17.175], [-20.402, 4.346, 20.795], [-20.393, 4.353, 18.344], [-20.377, 6.508, 21.97], [-20.341, 6.512, 17.177], [-22.243, 7.593, 20.796], [-22.244, 7.598, 18.345], [-22.267, 9.757, 21.968], [-22.295, 9.759, 17.18], [-16.644, 4.352, 20.786], [-16.638, 4.362, 18.328], [-16.631, 6.504, 21.982], [-16.614, 6.524, 17.164], [-18.496, 7.586, 20.803], [-18.495, 7.599, 18.356], [-18.514, 9.76, 21.954], [-18.539, 9.75, 17.178], [-12.873, 4.352, 20.786], [-12.872, 4.362, 18.329], [-12.887, 6.505, 21.982], [-12.898, 6.523, 17.165], [-14.76, 7.58, 20.804], [-14.757, 7.597, 18.359], [-14.758, 9.762, 21.939], [-14.753, 9.748, 17.185], [-0.003, -0.001, 14.044], [-3.277, -0.001, 14.044], [-6.552, -0.0, 14.059], [-9.834, 0.0, 14.078], [0.004, 3.248, 14.09], [-3.282, 3.248, 14.09], [-6.57, 3.248, 14.078], [-9.853, 3.247, 14.06], [-11.485, -1.617, 14.063], [-1.64, 1.633, 14.062], [-4.92, 1.631, 14.063], [-8.202, 1.626, 14.065], [-11.484, 1.621, 14.062], [-1.64, 4.867, 14.064], [-4.921, 4.869, 14.062], [-8.203, -1.622, 14.065], [-11.485, 1.624, 11.737], [-1.641, 4.872, 11.737], [-4.922, 4.872, 11.737], [-8.204, -1.624, 11.737], [-11.485, -1.624, 11.737], [-1.641, 1.624, 11.737], [-4.922, 1.624, 11.737], [-8.204, 1.624, 11.737], [-9.844, 3.248, 11.767], [0.0, 6.496, 11.767], [-3.282, 0.0, 11.767], [-6.563, 0.0, 11.767], [-9.844, 0.0, 11.767], [0.0, 3.248, 11.767], [-3.282, 3.248, 11.767], [-6.563, 3.248, 11.767], [-9.844, 0.0, 9.396], [0.0, 3.248, 9.396], [-3.282, 3.248, 9.396], [-6.563, 3.248, 9.396], [-9.844, 3.248, 9.396], [0.0, 0.0, 9.396], [-3.282, 0.0, 9.396], [-6.563, 0.0, 9.396], [-8.204, 1.624, 9.351], [-11.485, 1.624, 9.351], [-1.641, 4.872, 9.351], [-4.922, 4.872, 9.351], [-8.204, -1.624, 9.351], [-11.485, -1.624, 9.351], [-1.641, 1.624, 9.351], [-4.922, 1.624, 9.351], [-8.204, -1.624, 7.075], [-11.485, -1.624, 7.075], [-1.641, 1.624, 7.075], [-4.922, 1.624, 7.075], [-8.204, 1.624, 7.075], [-11.485, 1.624, 7.075], [-1.641, 4.872, 7.075], [-4.922, 4.872, 7.075], [-6.563, 0.0, 7.0], [-9.844, 0.0, 7.0], [-13.126, 0.0, 7.0], [-3.282, 3.248, 7.0], [-6.563, 3.248, 7.0], [-9.844, 3.248, 7.0], [-13.126, -3.248, 7.0], [-3.282, 0.0, 7.0]]}, "structure_after_dft": {"cell_A": [[-0.0, 6.496, 0.0], [-13.126, -3.248, 0.0], [0.0, 0.0, 28.982]], "symbols": ["Ga", "Ga", "Se", "Se", "Ga", "Ga", "Se", "Se", "Ga", "Ga", "Se", "Se", "Ga", "Ga", "Se", "Se", "Ga", "Ga", "Se", "Se", "Ga", "Ga", "Se", "Se", "Ga", "Ga", "Se", "Se", "Zr", "Zr", "Zr", "Zr", "Zr", "Zr", "Zr", "Zr", "C", "C", "C", "C", "C", "C", "C", "C", "Zr", "Zr", "Zr", "Zr", "Zr", "Zr", "Zr", "Zr", "C", "C", "C", "C", "C", "C", "C", "C", "Zr", "Zr", "Zr", "Zr", "Zr", "Zr", "Zr", "Zr", "C", "C", "C", "C", "C", "C", "C", "C", "Zr", "Zr", "Zr", "Zr", "Zr", "Zr", "Zr", "Zr", "C", "C", "C", "C", "C", "C", "C", "C"], "positions_A": [[-24.152, 4.329, 20.754], [-24.135, 4.353, 18.322], [-24.121, 6.505, 21.892], [-24.098, 6.506, 17.146], [-20.411, 4.341, 20.748], [-20.396, 4.364, 18.313], [-20.37, 6.501, 21.919], [-20.354, 6.516, 17.138], [-22.23, 7.589, 20.749], [-22.244, 7.611, 18.313], [-22.271, 9.749, 21.918], [-22.286, 9.764, 17.138], [-16.647, 4.345, 20.736], [-16.642, 4.369, 18.297], [-16.628, 6.493, 21.928], [-16.623, 6.527, 17.136], [-18.489, 7.576, 20.754], [-18.504, 7.6, 18.323], [-18.519, 9.753, 21.891], [-18.541, 9.753, 17.147], [-12.866, 4.345, 20.736], [-12.871, 4.368, 18.297], [-12.887, 6.494, 21.928], [-12.891, 6.527, 17.136], [-14.758, 7.567, 20.755], [-14.757, 7.593, 18.327], [-14.757, 9.755, 21.874], [-14.756, 9.748, 17.156], [-0.007, -0.001, 14.046], [-3.275, -0.001, 14.045], [-6.548, -0.001, 14.062], [-9.832, -0.001, 14.075], [0.005, 3.248, 14.079], [-3.286, 3.248, 14.079], [-6.575, 3.247, 14.075], [-9.859, 3.247, 14.063], [-11.488, -1.622, 14.102], [-1.641, 1.627, 14.099], [-4.92, 1.626, 14.102], [-8.203, 1.624, 14.105], [-11.487, 1.623, 14.101], [-1.641, 4.87, 14.097], [-4.921, 4.871, 14.1], [-8.204, -1.623, 14.105], [-11.485, 1.624, 11.747], [-1.641, 4.872, 11.747], [-4.922, 4.872, 11.747], [-8.204, -1.624, 11.747], [-11.485, -1.624, 11.747], [-1.641, 1.624, 11.747], [-4.922, 1.624, 11.747], [-8.204, 1.624, 11.747], [-9.844, 3.248, 11.768], [0.0, 6.496, 11.768], [-3.282, 0.0, 11.768], [-6.563, 0.0, 11.768], [-9.844, 0.0, 11.768], [0.0, 3.248, 11.768], [-3.282, 3.248, 11.768], [-6.563, 3.248, 11.768], [-9.844, 0.0, 9.406], [0.0, 3.248, 9.406], [-3.282, 3.248, 9.406], [-6.563, 3.248, 9.406], [-9.844, 3.248, 9.406], [0.0, 0.0, 9.406], [-3.282, 0.0, 9.406], [-6.563, 0.0, 9.406], [-8.204, 1.624, 9.374], [-11.485, 1.624, 9.374], [-1.641, 4.872, 9.374], [-4.922, 4.872, 9.374], [-8.204, -1.624, 9.374], [-11.485, -1.624, 9.374], [-1.641, 1.624, 9.374], [-4.922, 1.624, 9.374], [-8.204, -1.624, 7.096], [-11.485, -1.624, 7.096], [-1.641, 1.624, 7.096], [-4.922, 1.624, 7.096], [-8.204, 1.624, 7.096], [-11.485, 1.624, 7.096], [-1.641, 4.872, 7.096], [-4.922, 4.872, 7.096], [-6.563, 0.0, 7.034], [-9.844, 0.0, 7.034], [-13.126, 0.0, 7.034], [-3.282, 3.248, 7.034], [-6.563, 3.248, 7.034], [-9.844, 3.248, 7.034], [-13.126, -3.248, 7.034], [-3.282, 0.0, 7.034]]}}, {"contact_thickness": "5 planes", "contact_strains": [-0.0133, -0.0234], "area_A2": 85.26, "weight": 0.5, "values": {"electron_barrier_eV": 0.557, "hole_barrier_eV": 2.431, "work_function_of_slab_underside_eV": 4.049, "vacuum_level_change_on_adding_sheet_eV": -0.141, "rigid_work_of_separation_J_per_m2": 0.514, "spacing_between_outer_planes_A": 3.064}, "largest_force_eV_per_A": 0.004, "structure_from_learned_potential": {"cell_A": [[-0.0, 6.496, 0.0], [-13.126, -3.248, 0.0], [0.0, 0.0, 31.365]], "symbols": ["Ga", "Ga", "Se", "Se", "Ga", "Ga", "Se", "Se", "Ga", "Ga", "Se", "Se", "Ga", "Ga", "Se", "Se", "Ga", "Ga", "Se", "Se", "Ga", "Ga", "Se", "Se", "Ga", "Ga", "Se", "Se", "Zr", "Zr", "Zr", "Zr", "Zr", "Zr", "Zr", "Zr", "C", "C", "C", "C", "C", "C", "C", "C", "Zr", "Zr", "Zr", "Zr", "Zr", "Zr", "Zr", "Zr", "C", "C", "C", "C", "C", "C", "C", "C", "Zr", "Zr", "Zr", "Zr", "Zr", "Zr", "Zr", "Zr", "C", "C", "C", "C", "C", "C", "C", "C", "Zr", "Zr", "Zr", "Zr", "Zr", "Zr", "Zr", "Zr", "C", "C", "C", "C", "C", "C", "C", "C", "Zr", "Zr", "Zr", "Zr", "Zr", "Zr", "Zr", "Zr", "C", "C", "C", "C", "C", "C", "C", "C"], "positions_A": [[-11.478, 1.085, 23.186], [-11.474, 1.104, 20.742], [-11.476, 3.268, 24.32], [-11.471, 3.255, 19.569], [-7.742, 1.092, 23.184], [-7.736, 1.107, 20.737], [-7.72, 3.266, 24.336], [-7.688, 3.257, 19.559], [-9.591, 4.354, 23.168], [-9.59, 4.365, 20.712], [-9.605, 6.506, 24.365], [-9.616, 6.526, 19.546], [-3.994, 1.1, 23.177], [-3.986, 1.107, 20.726], [-3.969, 3.262, 24.352], [-3.933, 3.266, 19.559], [-5.834, 4.346, 23.177], [-5.836, 4.353, 20.727], [-5.859, 6.51, 24.35], [-5.887, 6.513, 19.563], [-0.236, 1.106, 23.167], [-0.23, 1.118, 20.711], [-0.223, 3.258, 24.365], [-0.206, 3.278, 19.546], [-2.088, 4.339, 23.185], [-2.087, 4.353, 20.738], [-2.107, 6.514, 24.334], [-2.13, 6.505, 19.562], [0.004, -0.001, 16.424], [-3.271, -0.001, 16.439], [-6.554, -0.0, 16.457], [-9.841, -0.0, 16.469], [-0.001, 3.248, 16.469], [-3.289, 3.248, 16.457], [-6.572, 3.247, 16.439], [-9.847, 3.246, 16.424], [-11.485, -1.615, 16.448], [-1.64, 1.631, 16.449], [-4.921, 1.626, 16.452], [-8.204, 1.621, 16.449], [-11.485, 1.619, 16.45], [-1.64, 4.869, 16.448], [-4.922, 4.874, 16.451], [-8.204, -1.617, 16.449], [-11.485, 1.624, 14.115], [-1.641, 4.872, 14.115], [-4.922, 4.872, 14.115], [-8.204, -1.624, 14.115], [-11.485, -1.624, 14.115], [-1.641, 1.624, 14.115], [-4.922, 1.624, 14.115], [-8.204, 1.624, 14.115], [-9.844, 3.248, 14.148], [0.0, 6.496, 14.148], [-3.282, 0.0, 14.148], [-6.563, 0.0, 14.148], [-9.844, 0.0, 14.148], [0.0, 3.248, 14.148], [-3.282, 3.248, 14.148], [-6.563, 3.248, 14.148], [-9.844, 0.0, 11.752], [0.0, 3.248, 11.752], [-3.282, 3.248, 11.752], [-6.563, 3.248, 11.752], [-9.844, 3.248, 11.752], [0.0, 0.0, 11.752], [-3.282, 0.0, 11.752], [-6.563, 0.0, 11.752], [-8.204, 1.624, 11.742], [-11.485, 1.624, 11.742], [-1.641, 4.872, 11.742], [-4.922, 4.872, 11.742], [-8.204, -1.624, 11.742], [-11.485, -1.624, 11.742], [-1.641, 1.624, 11.742], [-4.922, 1.624, 11.742], [-8.204, -1.624, 9.404], [-11.485, -1.624, 9.404], [-1.641, 1.624, 9.404], [-4.922, 1.624, 9.404], [-8.204, 1.624, 9.404], [-11.485, 1.624, 9.404], [-1.641, 4.872, 9.404], [-4.922, 4.872, 9.404], [-6.563, 0.0, 9.363], [-9.844, 0.0, 9.363], [-13.126, 0.0, 9.363], [-3.282, 3.248, 9.363], [-6.563, 3.248, 9.363], [-9.844, 3.248, 9.363], [-13.126, -3.248, 9.363], [-3.282, 0.0, 9.363], [-6.563, 3.248, 7.083], [-9.844, 3.248, 7.083], [-13.126, 3.248, 7.083], [-3.282, 0.0, 7.083], [-6.563, 0.0, 7.083], [-9.844, 0.0, 7.083], [-13.126, 0.0, 7.083], [-3.282, 3.248, 7.083], [-4.922, 4.872, 7.0], [-8.204, -1.624, 7.0], [-11.485, -1.624, 7.0], [-1.641, 1.624, 7.0], [-4.922, 1.624, 7.0], [-8.204, 1.624, 7.0], [-11.485, 1.624, 7.0], [-1.641, 4.872, 7.0]]}, "structure_after_dft": {"cell_A": [[-0.0, 6.496, 0.0], [-13.126, -3.248, 0.0], [0.0, 0.0, 31.365]], "symbols": ["Ga", "Ga", "Se", "Se", "Ga", "Ga", "Se", "Se", "Ga", "Ga", "Se", "Se", "Ga", "Ga", "Se", "Se", "Ga", "Ga", "Se", "Se", "Ga", "Ga", "Se", "Se", "Ga", "Ga", "Se", "Se", "Zr", "Zr", "Zr", "Zr", "Zr", "Zr", "Zr", "Zr", "C", "C", "C", "C", "C", "C", "C", "C", "Zr", "Zr", "Zr", "Zr", "Zr", "Zr", "Zr", "Zr", "C", "C", "C", "C", "C", "C", "C", "C", "Zr", "Zr", "Zr", "Zr", "Zr", "Zr", "Zr", "Zr", "C", "C", "C", "C", "C", "C", "C", "C", "Zr", "Zr", "Zr", "Zr", "Zr", "Zr", "Zr", "Zr", "C", "C", "C", "C", "C", "C", "C", "C", "Zr", "Zr", "Zr", "Zr", "Zr", "Zr", "Zr", "Zr", "C", "C", "C", "C", "C", "C", "C", "C"], "positions_A": [[-11.475, 1.075, 23.14], [-11.474, 1.1, 20.711], [-11.475, 3.261, 24.26], [-11.474, 3.255, 19.54], [-7.743, 1.084, 23.138], [-7.727, 1.108, 20.707], [-7.713, 3.26, 24.278], [-7.691, 3.26, 19.53], [-9.585, 4.347, 23.122], [-9.589, 4.37, 20.682], [-9.605, 6.497, 24.312], [-9.609, 6.528, 19.521], [-4.002, 1.096, 23.133], [-3.988, 1.118, 20.697], [-3.962, 3.256, 24.303], [-3.946, 3.27, 19.523], [-5.822, 4.343, 23.134], [-5.836, 4.365, 20.698], [-5.862, 6.504, 24.302], [-5.878, 6.518, 19.523], [-0.238, 1.099, 23.121], [-0.234, 1.122, 20.682], [-0.22, 3.248, 24.312], [-0.215, 3.281, 19.521], [-2.082, 4.331, 23.139], [-2.096, 4.355, 20.707], [-2.111, 6.508, 24.276], [-2.132, 6.507, 19.531], [0.006, -0.001, 16.426], [-3.267, -0.001, 16.442], [-6.55, -0.001, 16.455], [-9.84, 0.0, 16.459], [-0.004, 3.248, 16.459], [-3.294, 3.247, 16.455], [-6.578, 3.247, 16.443], [-9.851, 3.247, 16.426], [-11.485, -1.621, 16.479], [-1.638, 1.626, 16.482], [-4.922, 1.624, 16.485], [-8.205, 1.622, 16.481], [-11.485, 1.622, 16.476], [-1.639, 4.87, 16.48], [-4.923, 4.872, 16.485], [-8.206, -1.622, 16.482], [-11.485, 1.624, 14.125], [-1.641, 4.872, 14.125], [-4.922, 4.872, 14.125], [-8.204, -1.624, 14.125], [-11.485, -1.624, 14.125], [-1.641, 1.624, 14.125], [-4.922, 1.624, 14.125], [-8.204, 1.624, 14.125], [-9.844, 3.248, 14.153], [0.0, 6.496, 14.153], [-3.282, 0.0, 14.153], [-6.563, 0.0, 14.153], [-9.844, 0.0, 14.153], [0.0, 3.248, 14.153], [-3.282, 3.248, 14.153], [-6.563, 3.248, 14.153], [-9.844, 0.0, 11.768], [0.0, 3.248, 11.768], [-3.282, 3.248, 11.768], [-6.563, 3.248, 11.768], [-9.844, 3.248, 11.768], [0.0, 0.0, 11.768], [-3.282, 0.0, 11.768], [-6.563, 0.0, 11.768], [-8.204, 1.624, 11.762], [-11.485, 1.624, 11.762], [-1.641, 4.872, 11.762], [-4.922, 4.872, 11.762], [-8.204, -1.624, 11.762], [-11.485, -1.624, 11.762], [-1.641, 1.624, 11.762], [-4.922, 1.624, 11.762], [-8.204, -1.624, 9.411], [-11.485, -1.624, 9.411], [-1.641, 1.624, 9.411], [-4.922, 1.624, 9.411], [-8.204, 1.624, 9.411], [-11.485, 1.624, 9.411], [-1.641, 4.872, 9.411], [-4.922, 4.872, 9.411], [-6.563, 0.0, 9.374], [-9.844, 0.0, 9.374], [-13.126, 0.0, 9.374], [-3.282, 3.248, 9.374], [-6.563, 3.248, 9.374], [-9.844, 3.248, 9.374], [-13.126, -3.248, 9.374], [-3.282, 0.0, 9.374], [-6.563, 3.248, 7.1], [-9.844, 3.248, 7.1], [-13.126, 3.248, 7.1], [-3.282, 0.0, 7.1], [-6.563, 0.0, 7.1], [-9.844, 0.0, 7.1], [-13.126, 0.0, 7.1], [-3.282, 3.248, 7.1], [-4.922, 4.872, 7.038], [-8.204, -1.624, 7.038], [-11.485, -1.624, 7.038], [-1.641, 1.624, 7.038], [-4.922, 1.624, 7.038], [-8.204, 1.624, 7.038], [-11.485, 1.624, 7.038], [-1.641, 4.872, 7.038]]}}], "notes_on_the_results": {"notes": ["some of the sheet's atoms lie about a bond's length from the contact's, so mixed states may lie in its gap"]}, "run_times": ["starting structure from the learned potential PET-MAD, 2 runs (92 to 108 atoms): 64 to 69 s each on 16 vCPUs (AMD EPYC).", "r²SCAN+rVV10 relaxation in our DFT code (92 atoms): 320 s on 16 vCPUs (AMD EPYC).", "r²SCAN+rVV10 single point in our DFT code, 2 runs (92 to 108 atoms): 139 to 185 s each on 60 vCPUs (AMD EPYC, Intel Xeon).", "r²SCAN+rVV10 single points on the whole and its two parts in our DFT code (92 atoms): 204 s on 16 vCPUs (AMD EPYC).", "r²SCAN+rVV10 relaxation in our DFT code (108 atoms): 303 s on 60 vCPUs (Intel Xeon).", "r²SCAN+rVV10 single points on the whole and its two parts in our DFT code (108 atoms): 493 s on 60 vCPUs (Intel Xeon)."]}